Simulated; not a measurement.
{"formula": "Cu2HgSiTeS3", "space_group": "Cm", "property": "dielectric response", "method": {"name": "r²SCAN perturbation theory, at 0 K", "program": "dft", "known_error": "In our tests against measurements, in r²SCAN, electronic permittivities over 5, in transition metals' compounds, were typically 16% too high (12 crystals), and static ones under 20 in those compounds were 13% off (10, mostly measured at room temperature)."}, "notes": ["In our tests on crystals that have gaps under 1.5 eV and no Pb or Bi, the electronic permittivity was up to 40% off.", "Our six compounds of Cu had electronic permittivities 15 to 38% too high.", "The indices and the reflectance, at normal incidence, hold well below the gap and above the vibrations, and the polarisability is by Clausius and Mossotti's relation. A single permittivity is a mean over directions, and the single index and the reflectance follow from the mean electronic permittivity. The principal indices are listed lowest first, and the birefringence is their spread.", "Tensors have x along a and y in the plane of a and b, and a Born tensor is that of the atom at its site's listed position, with a row for each direction of the field. An element's sites are numbered in the structure's order.", "The listed frequencies are harmonic, at Γ and transverse, with each degenerate set given once. Stability away from Γ wasn't calculated.", "The static permittivity is for a cell that keeps its shape, so it leaves out any part from a piezoelectric strain.", "The values leave out spin–orbit coupling.", "The remaining notes are on the crystal's structure and ground state.", "r²SCAN puts Cu's and Ag's filled d levels too high, so such a compound's gap is typically 0.6 to 1.1 eV too narrow, and can close."], "caution": "Some of these results are doubtful; see the notes after them.", "structure": {"cell": {"a": 8.026, "b": 7.975, "c": 6.559, "beta": 125.86}, "sites": [["Cu", "4b", 0, 0.2242, 0], ["Hg", "2a", 0.4974, 0, 0.4831], ["Si", "2a", 0.9566, 0, 0.454], ["Te", "2a", 0.341, 0, 0.7563], ["S", "2a", 0.8876, 0, 0.7272], ["S", "4b", 0.348, 0.2834, 0.2122]], "relaxed_in": "r²SCAN", "starting_structure": "a calculated one from the Open Quantum Materials Database"}, "values": {"static_permittivity": 15.6, "electronic_permittivity": 9.55, "ionic_permittivity": 6.06, "refractive_index": 3.09, "principal_refractive_indices": [2.981, 3.01, 3.272], "birefringence": 0.29, "reflectance_below_the_gap": 0.261, "electronic_polarisability_Å3_per_formula_unit": 30.1, "static_permittivity_tensor": [[14.7, 0, 0.3], [0, 20.6, 0], [0.3, 0, 11.5]], "electronic_permittivity_tensor": [[10.7, 0, 0.28], [0, 9.06, 0], [0.28, 0, 8.93]], "born_charges_e": [{"site": "Cu", "mean": 0.86, "tensor": [[0.95, 0.04, 0.02], [-0.14, 0.83, -0.02], [0.04, -0.08, 0.8]]}, {"site": "Hg", "mean": 2.69, "tensor": [[3.08, 0, -0.08], [0, 2.99, 0], [0.02, 0, 1.99]]}, {"site": "Si", "mean": 2.88, "tensor": [[2.85, 0, -0.04], [0, 3.19, 0], [0, 0, 2.59]]}, {"site": "Te", "mean": -1.09, "tensor": [[-1.9, 0, -0.18], [0, -0.4, 0], [-0.01, 0, -0.97]]}, {"site": "S1", "mean": -2.02, "tensor": [[-3.31, 0, 0.44], [0, -1.03, 0], [0.23, 0, -1.73]]}, {"site": "S2", "mean": -2.08, "tensor": [[-1.31, -0.2, -0.09], [0.04, -3.21, -0.47], [-0.16, -0.11, -1.74]]}], "infrared_active_frequencies_cm-1": [30, 46, 54, 75, 102, 107, 135, 140, 145, 169, 185, 234, 239, 255, 262, 265, 277, 316, 406, 463, 481], "permittivity_that_each_adds": [2.4, 0.32, 0.25, 0.01, 0.03, 0.03, 0.2, 0.84, 0.46, 0.07, 0.04, 0.1, 0.22, 0.03, 0.07, 0.07, 0.02, 0.07, 0.28, 0.37, 0.2], "other_optical_frequencies_cm-1": [], "highest_polar_longitudinal_frequency_cm-1": 497}, "ground_state": {"method": "r²SCAN", "program": "dft", "energy_above_hull_meV_per_atom": 91, "magnetic_order": "none"}, "notes_on_the_results": {"notes": ["The k-mesh may be coarse for the vibrations. It wasn't refined further, since a small error in their forces would change the static permittivity by under 4%.", "The least direct gap is only 0.56 eV in r²SCAN, whose gaps are usually too narrow, so the electronic permittivity and the figures that grow with it may be too large. In our tests r²SCAN's ε∞ was 7% above measurement in GaAs, but 29% in Cu₂O, whose band edge has d states.", "Of the 6.06 that the ions add to the mean permittivity, 2.40 comes from the vibration at 30 cm⁻¹ (kinetic energy 58% Hg, 20% Cu and 16% Te) and 0.84 from that at 140 cm⁻¹ (42% Cu, 37% S and 12% Si). The polar vibrations' mean frequency, weighted by what each adds and taken over inverse squares, is 45 cm⁻¹.", "The lowest optical vibration's kinetic energy is 58% Hg, 20% Cu and 16% Te, and the highest one's 63% Si and 37% S."]}, "run_times": {"this_property": ["r²SCAN DFPT Γ-point phonons, permittivity and Born charges with their ground state (8 atoms, 245 k-points, further k-points of its own for the field's response): 90 s on 16 vCPUs (AMD EPYC)."]}}